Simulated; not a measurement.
{"formula": "HfTe2", "space_group": "P-3m1", "property": "sound and Debye temperature", "units": {"longitudinal speed of sound": "km/s", "transverse speed of sound": "km/s", "Debye temperature": "K"}, "notes": ["The starting structure is a calculated one from the Materials Project, with 3 atoms in the primitive cell.", "A method without structure_from relaxed the crystal itself. Its time sums all of its runs on this crystal, with any search of magnetic orders. A method with structure_from starts from that ground state, whose runs its time leaves out, and so does one with relaxed_again_from, which then relaxes the crystal by its own method. Runs on elements and free atoms, which many crystals share, are mostly left out too. Machines differ, so like runs' times can differ severalfold. K-points are counted before symmetry."], "calculated": {"the local density approximation": [{"method": "LDA, from the elastic constants", "program": "our DFT code", "structure_from": "LDA", "calculation": "Christoffel's equation for sound", "notes": ["LDA has no long-range dispersion forces, so any speed that rests on contacts between neutral layers, chains or molecules is unsure."], "values": {"longitudinal speed of sound": 2.81, "transverse speed of sound": 1.72, "Debye temperature": 184}, "vCPU_hours": 1.3, "longest_run": "Our DFT code, LDA relaxation in a fixed cell for the elastic constants (3 atoms, 4,332 k-points, 4 steps): 2.6 min on 16 vCPUs (Intel Xeon)"}], "GGAs": [{"method": "AM05, from the elastic constants", "program": "VASP 6.6.1", "structure_from": "AM05", "calculation": "Christoffel's equation for sound", "notes": ["AM05 has no long-range dispersion forces, so any speed that rests on contacts between neutral layers, chains or molecules is unsure."], "values": {"longitudinal speed of sound": 2.15, "transverse speed of sound": 1.41, "Debye temperature": 137}}, {"method": "PBE, from the elastic constants", "program": "our DFT code", "structure_from": "PBE", "calculation": "Christoffel's equation for sound", "notes": ["PBE has no long-range dispersion forces, so any speed that rests on contacts between neutral layers, chains or molecules is unsure."], "values": {"longitudinal speed of sound": 1.9, "transverse speed of sound": 1.2, "Debye temperature": 98.8}, "vCPU_hours": 0.83, "longest_run": "Our DFT code, PBE relaxation in a fixed cell for the elastic constants (3 atoms, 3,610 k-points, 4 steps): 55 s on 16 vCPUs (AMD EPYC)"}, {"method": "PBEsol, from the elastic constants", "program": "our DFT code", "structure_from": "PBEsol", "calculation": "Christoffel's equation for sound", "notes": ["PBEsol has no long-range dispersion forces, so any speed that rests on contacts between neutral layers, chains or molecules is unsure."], "values": {"longitudinal speed of sound": 2.59, "transverse speed of sound": 1.62, "Debye temperature": 169}, "vCPU_hours": 0.73, "longest_run": "Our DFT code, PBEsol relaxation in a fixed cell for the elastic constants (3 atoms, 3,971 k-points, 5 steps): 50 s on 16 vCPUs (AMD EPYC)"}], "GGAs with dispersion forces": [{"method": "BEEF-vdW, from the elastic constants", "program": "VASP 6.6.1", "structure_from": "BEEF-vdW", "calculation": "Christoffel's equation for sound", "values": {"longitudinal speed of sound": 2.23, "transverse speed of sound": 1.4, "Debye temperature": 133}}, {"method": "optB86b-vdW, from the elastic constants", "program": "VASP 6.6.1", "structure_from": "optB86b-vdW", "calculation": "Christoffel's equation for sound", "values": {"longitudinal speed of sound": 2.66, "transverse speed of sound": 1.63, "Debye temperature": 169}}, {"method": "optB88-vdW, from the elastic constants", "program": "VASP 6.6.1", "structure_from": "optB88-vdW", "calculation": "Christoffel's equation for sound", "values": {"longitudinal speed of sound": 2.61, "transverse speed of sound": 1.59, "Debye temperature": 161}}, {"method": "PBE+D3, from the elastic constants", "program": "our DFT code", "structure_from": "PBE+D3", "calculation": "Christoffel's equation for sound", "values": {"longitudinal speed of sound": 2.77, "transverse speed of sound": 1.71, "Debye temperature": 180}, "vCPU_hours": 1.4, "longest_run": "Our DFT code, PBE+D3 relaxation in a fixed cell for the elastic constants (3 atoms, 3,971 k-points, 5 steps): 87 s on 16 vCPUs (Intel Xeon)"}, {"method": "rev-vdW-DF2, from the elastic constants", "program": "VASP 6.6.1", "structure_from": "rev-vdW-DF2", "calculation": "Christoffel's equation for sound", "values": {"longitudinal speed of sound": 2.66, "transverse speed of sound": 1.63, "Debye temperature": 169}}, {"method": "revPBE+D3, from the elastic constants", "program": "our DFT code", "structure_from": "revPBE+D3", "calculation": "Christoffel's equation for sound", "values": {"longitudinal speed of sound": 2.95, "transverse speed of sound": 1.83, "Debye temperature": 196}, "vCPU_hours": 1.1, "longest_run": "Our DFT code, revPBE+D3 relaxation in a fixed cell for the elastic constants (3 atoms, 4,332 k-points, 4 steps): 86 s on 16 vCPUs (Intel Xeon)"}, {"method": "rVV10, from the elastic constants", "program": "VASP 6.6.1", "structure_from": "rVV10", "calculation": "Christoffel's equation for sound", "values": {"longitudinal speed of sound": 2.7, "transverse speed of sound": 1.6, "Debye temperature": 163}}, {"method": "vdW-DF-cx, from the elastic constants", "program": "VASP 6.6.1", "structure_from": "vdW-DF-cx", "calculation": "Christoffel's equation for sound", "values": {"longitudinal speed of sound": 2.76, "transverse speed of sound": 1.7, "Debye temperature": 179}}, {"method": "vdW-DF2, from the elastic constants", "program": "VASP 6.6.1", "structure_from": "vdW-DF2", "calculation": "Christoffel's equation for sound", "values": {"longitudinal speed of sound": 2.47, "transverse speed of sound": 1.45, "Debye temperature": 135}}, {"method": "vdW-DF3-opt2, from the elastic constants", "program": "VASP 6.6.1", "structure_from": "vdW-DF3-opt2", "calculation": "Christoffel's equation for sound", "values": {"longitudinal speed of sound": 2.71, "transverse speed of sound": 1.66, "Debye temperature": 173}}], "meta-GGAs": [{"method": "LAK, from the elastic constants", "program": "VASP 6.6.1", "structure_from": "LAK", "calculation": "Christoffel's equation for sound", "notes": ["LAK has no long-range dispersion forces, so any speed that rests on contacts between neutral layers, chains or molecules is unsure."], "values": {"longitudinal speed of sound": 2.45, "transverse speed of sound": 1.45, "Debye temperature": 133}}, {"method": "MS2, from the elastic constants", "program": "VASP 6.6.1", "structure_from": "MS2", "calculation": "Christoffel's equation for sound", "notes": ["MS2 has no long-range dispersion forces, so any speed that rests on contacts between neutral layers, chains or molecules is unsure."], "values": {"longitudinal speed of sound": 2.27, "transverse speed of sound": 1.49, "Debye temperature": 149}}, {"method": "OFR2, from the elastic constants", "program": "VASP 6.6.1", "structure_from": "OFR2", "calculation": "Christoffel's equation for sound", "notes": ["OFR2 has no long-range dispersion forces, so any speed that rests on contacts between neutral layers, chains or molecules is unsure."], "values": {"longitudinal speed of sound": 2.47, "transverse speed of sound": 1.53, "Debye temperature": 153}}, {"method": "revTPSS, from the elastic constants", "program": "VASP 6.6.1", "structure_from": "revTPSS", "calculation": "Christoffel's equation for sound", "notes": ["revTPSS has no long-range dispersion forces, so any speed that rests on contacts between neutral layers, chains or molecules is unsure."], "values": {"longitudinal speed of sound": 2.46, "transverse speed of sound": 1.58, "Debye temperature": 161}}, {"method": "r²SCAN+D3, from the elastic constants", "program": "our DFT code", "structure_from": "r²SCAN+D3", "calculation": "Christoffel's equation for sound", "values": {"longitudinal speed of sound": 2.65, "transverse speed of sound": 1.63, "Debye temperature": 164}, "vCPU_hours": 2.1, "longest_run": "Our DFT code, r²SCAN+D3 relaxation in a fixed cell for the elastic constants (3 atoms, 3,971 k-points, 5 steps): 2.7 min on 16 vCPUs (Intel Xeon)"}, {"method": "r²SCAN+D4, from the elastic constants", "program": "our DFT code", "structure_from": "r²SCAN+D4", "calculation": "Christoffel's equation for sound", "values": {"longitudinal speed of sound": 2.55, "transverse speed of sound": 1.57, "Debye temperature": 154}, "vCPU_hours": 2.0, "H100_GPU_hours": 0.0089, "longest_run": "Our DFT code, r²SCAN+D4 relaxation in a fixed cell for the elastic constants (3 atoms, 3,971 k-points, 4 steps): 4.3 min on 16 vCPUs (Intel Xeon)"}, {"method": "r²SCAN+rVV10, from the elastic constants", "program": "our DFT code", "structure_from": "r²SCAN+rVV10", "calculation": "Christoffel's equation for sound", "values": {"longitudinal speed of sound": 2.67, "transverse speed of sound": 1.64, "Debye temperature": 166}, "vCPU_hours": 0.98, "H100_GPU_hours": 0.0093, "longest_run": "Our DFT code, r²SCAN+rVV10 relaxation in a fixed cell for the elastic constants (3 atoms, 3,971 k-points, 5 steps): 84 s on 16 vCPUs (AMD EPYC)"}, {"method": "r²SCAN, from the elastic constants", "program": "our DFT code", "structure_from": "r²SCAN", "calculation": "Christoffel's equation for sound", "notes": ["r²SCAN has no long-range dispersion forces, so any speed that rests on contacts between neutral layers, chains or molecules is unsure."], "values": {"longitudinal speed of sound": 2.36, "transverse speed of sound": 1.46, "Debye temperature": 134}, "vCPU_hours": 1.2, "longest_run": "Our DFT code, r²SCAN relaxation in a fixed cell for the elastic constants (3 atoms, 3,564 k-points, 5 steps): 70 s on 16 vCPUs (AMD EPYC)"}, {"method": "r²SCAN, from the elastic constants", "program": "VASP 6.6.1", "structure_from": "r²SCAN", "calculation": "Christoffel's equation for sound", "notes": ["r²SCAN has no long-range dispersion forces, so any speed that rests on contacts between neutral layers, chains or molecules is unsure."], "values": {"longitudinal speed of sound": 2.36, "transverse speed of sound": 1.46, "Debye temperature": 135}}, {"method": "SCAN, from the elastic constants", "program": "VASP 6.6.1", "structure_from": "SCAN", "calculation": "Christoffel's equation for sound", "notes": ["SCAN has no long-range dispersion forces, so any speed that rests on contacts between neutral layers, chains or molecules is unsure."], "values": {"longitudinal speed of sound": 2.35, "transverse speed of sound": 1.46, "Debye temperature": 142}}], "hybrid functionals": [{"method": "HSE06+D3, from the polycrystal's moduli", "program": "our DFT code", "structure_from": "HSE06+D3", "calculation": "small strains in HSE06", "notes": ["Our DFT code strained the relaxed crystal in HSE06+D3. Its stresses are corrected for a coarse k-mesh by runs of r²SCAN+rVV10.", "Those differ slightly, which adds to the error of any difference between the runs, and can by itself fail a check."], "values": {"Debye temperature": 202}, "vCPU_hours": 6.7, "longest_run": "Our DFT code, HSE06+D3 relaxation in a fixed cell for the elastic constants (3 atoms, 320 k-points, 3 steps): 3.4 min on 16 vCPUs (AMD EPYC)", "notes_on_the_results": {"notes": ["With 450 k-points on the coarse mesh in place of 320, the bulk and shear moduli are 35.8 and 30.4 GPa, and single strains' stiffnesses move by up to 4%."]}}, {"method": "HSEsol, from the polycrystal's moduli", "program": "our DFT code", "structure_from": "HSEsol", "calculation": "small strains in a hybrid", "notes": ["Our DFT code strained the relaxed crystal in HSEsol. Its stresses are corrected for a coarse k-mesh by runs of r²SCAN.", "Those differ slightly, which adds to the error of any difference between the runs, and can by itself fail a check."], "values": {"Debye temperature": 170}, "vCPU_hours": 6.1, "longest_run": "Our DFT code, r²SCAN relaxation in a fixed cell for the elastic constants (3 atoms, 3,971 k-points, 5 steps): 2.8 min on 16 vCPUs (Intel Xeon)", "notes_on_the_results": {"notes": ["With 375 k-points on the coarse mesh in place of 288, the bulk and shear moduli are 23.8 and 20.5 GPa, and single strains' stiffnesses move by up to 3%."]}}, {"method": "PBE0, from the polycrystal's moduli", "program": "our DFT code", "structure_from": "PBE0", "calculation": "small strains in a hybrid", "notes": ["Our DFT code strained the relaxed crystal in PBE0. Its stresses aren't corrected for its coarse k-mesh, since r²SCAN may not hold this insulator's state."], "values": {"Debye temperature": 135}, "vCPU_hours": 1.1, "longest_run": "Our DFT code, PBE0 relaxation in a fixed cell for the elastic constants (3 atoms, 288 k-points, 3 steps): 81 s on 16 vCPUs (Intel Xeon)"}, {"method": "r²SCAN0, from the polycrystal's moduli", "program": "our DFT code", "structure_from": "r²SCAN0", "calculation": "small strains in a hybrid", "caution": "Some of these results are doubtful; see the notes after them.", "values": {"Debye temperature": 152}, "vCPU_hours": 1.2, "longest_run": "Our DFT code, r²SCAN0 relaxation in a fixed cell for the elastic constants (3 atoms, 288 k-points, 4 steps): 2.0 min on 16 vCPUs (Intel Xeon)", "notes_on_the_results": {"notes": ["Our DFT code strained the relaxed crystal in r²SCAN0. Its stresses aren't corrected for its coarse k-mesh, since r²SCAN may not hold this insulator's state."]}}, {"method": "r²SCANh, from the polycrystal's moduli", "program": "our DFT code", "structure_from": "r²SCANh", "calculation": "small strains in a hybrid", "notes": ["Our DFT code strained the relaxed crystal in r²SCANh. Its stresses are corrected for a coarse k-mesh by runs of r²SCAN.", "With unscreened exchange a metal's shear constants may be further off.", "Those differ slightly, which adds to the error of any difference between the runs, and can by itself fail a check."], "values": {"Debye temperature": 154}, "vCPU_hours": 5.5, "longest_run": "Our DFT code, r²SCANh relaxation in a fixed cell for the elastic constants (3 atoms, 288 k-points, 3 steps): 4.7 min on 16 vCPUs (Intel Xeon)", "notes_on_the_results": {"notes": ["With 375 k-points on the coarse mesh in place of 288, the bulk and shear moduli are 21.0 and 16.1 GPa, and single strains' stiffnesses move by up to 3%."]}}]}, "without_a_value": [{"methods": ["small strains in a hybrid, on B3LYP in our DFT code"], "why": "It ran, and gave no value of this that we count. Its report says: Hill's mean would give a bulk modulus of 6.2 GPa and a shear modulus of 4.8 GPa. Those may be far off, and don't count as results, since the strain ε₃ costs too little to tell whether the crystal is mechanically stable."}, {"methods": ["Christoffel's equation for sound, on RPBE in our DFT code"], "why": "It ran, and gave no value of this that we count. Its report says: Hill's mean would give a bulk modulus of 7.2 GPa and a shear modulus of 5.2 GPa. Those may be far off, and don't count as results, since the strain ε₄ costs too little to tell whether the crystal is mechanically stable."}, {"methods": ["Christoffel's equation for sound, on revPBE in our DFT code"], "why": "It ran, and gave no value of this that we count. Its report says: Hill's mean would give a bulk modulus of 5.9 GPa and a shear modulus of 4.7 GPa. Those may be far off, and don't count as results, since the strain ε₃ costs too little to tell whether the crystal is mechanically stable."}, {"methods": ["Christoffel's equation for sound, on BLYP in our DFT code"], "why": "It ran, and gave no value of this that we count. Its report says: Hill's mean would give a bulk modulus of 5.3 GPa and a shear modulus of 4.0 GPa. Those may be far off, and don't count as results, since the strain ε₃ costs too little to tell whether the crystal is mechanically stable."}]}